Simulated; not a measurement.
{"series": "Loss of a proton from Co(II) with n × 1,2,4-triazole, at a net charge of +2", "what_changes": "the number of ligands, n", "about": "These values are gathered from the members' own records, and the series may have further members that aren't given here. A pair of members is compared in the methods that have both. The methods disagree on it if two put it in opposite orders, each by more than any stated margin, and it's otherwise too close to tell if one is within that margin. Signs are counted likewise. A percentage is null where the mean size is within the margin. Agreement between methods doesn't show that they're right.", "quantities": [{"quantity": "pKa, with 12 outer waters", "methods_and_checks": ["Single points in def2-TZVPD and SMD water, with any CCSD(T) in a local approximation (DLPNO) and near its basis limit, on B3LYP-D4's structures and vibrations of the lowest forms that a learned potential proposed, at 25 °C. Any CCSD(T) has ωB97M-V's outer waters. All methods share their arrangements, which scatter by about 6 kJ/mol a solute, so small differences between members may be chance. Against 183 pKa values of complexes and oxoacids that were measured, or follow from measured constants, ωB97M-V's values with 12 outer waters were 1.6 powers of ten off on average (26% of their mean size), with a mean error of −0.3. The other methods' average misses were: PBE0-D3(BJ) 2.2, r²SCAN-D4 2.6, CCSD(T) 2.1 (on 81). Between like-charged cases that differ only in the ion or the ligand, the 1548 changes were off by 55% of their measured mean size, and 90% of the 1221 of a power of ten or more had the right sign. Within one oxidation state, the 563 changes were off by 80% of their measured mean size, and 85% of the 362 of a power of ten or more had the right sign. The check of ωB97M-V, whose marks were 2 powers of ten, 50% and 85%, was missed. "], "members": [{"member": "n = 1", "note": "[Co(C₂H₃N₃)(H₂O)₅]²⁺ ⇌ [Co(C₂H₂N₃)(H₂O)₅]⁺ + H⁺.", "ωB97M-V": 6.5, "PBE0-D3(BJ)": 4.3, "r²SCAN-D4": 4.0}, {"member": "n = 2", "note": "[Co(C₂H₃N₃)₂(H₂O)₄]²⁺ ⇌ [Co(C₂H₂N₃)(C₂H₃N₃)(H₂O)₄]⁺ + H⁺.", "ωB97M-V": 8.4, "PBE0-D3(BJ)": 6.6, "r²SCAN-D4": 5.9}], "agreement": {"margin": 0.5, "all methods": {"on_each_member's_sign": {"agree": 2, "disagree": 0}, "on_each_pair's_order": {"agree": 1, "disagree": 0}}, "PBE0-D3(BJ) against ωB97M-V": {"on_each_member's_sign": {"agree": 2, "disagree": 0}, "on_each_pair's_order": {"agree": 1, "disagree": 0}, "mean_difference": -2.0, "mean_absolute_difference_as_percent_of_the_mean_size": 26.8, "mean_absolute_difference_in_changes_between_members_as_percent_of_their_mean_size": 21.1}, "r²SCAN-D4 against ωB97M-V": {"on_each_member's_sign": {"agree": 2, "disagree": 0}, "on_each_pair's_order": {"agree": 1, "disagree": 0}, "mean_difference": -2.5, "mean_absolute_difference_as_percent_of_the_mean_size": 33.6, "mean_absolute_difference_in_changes_between_members_as_percent_of_their_mean_size": 0.0}}}, {"quantity": "pKa, with no outer waters", "methods_and_checks": ["Single points in def2-TZVPD and SMD water, with any CCSD(T) in a local approximation (DLPNO) and near its basis limit, on B3LYP-D4's structures and vibrations of the lowest forms that a learned potential proposed, at 25 °C. Each species' form was chosen by ωB97M-V, allowing for outer waters, and so needn't be its lowest without them, or in another method. Against 184 pKa values of complexes and oxoacids that were measured, or follow from measured constants, ωB97M-V's values with no outer waters were 3.7 powers of ten off on average (61% of their mean size), with a mean error of −1.6. The other methods' average misses were: PBE0-D3(BJ) 3.7, r²SCAN-D4 3.6, LC-ωPBE-D3(BJ) 3.8, CCSD(T) 4.3 (on 98). Between like-charged cases that differ only in the ion or the ligand, the 1583 changes were off by 91% of their measured mean size, and 87% of the 1256 of a power of ten or more had the right sign. Within one oxidation state, the 564 changes were off by 118% of their measured mean size, and 85% of the 363 of a power of ten or more had the right sign. The check of ωB97M-V, whose marks were 2 powers of ten, 50% and 85%, was missed. "], "members": [{"member": "n = 1", "note": "[Co(C₂H₃N₃)(H₂O)₅]²⁺ ⇌ [Co(C₂H₂N₃)(H₂O)₅]⁺ + H⁺.", "ωB97M-V": 6.0, "PBE0-D3(BJ)": 8.2, "r²SCAN-D4": 6.9, "LC-ωPBE-D3(BJ)": 9.4}, {"member": "n = 2", "note": "[Co(C₂H₃N₃)₂(H₂O)₄]²⁺ ⇌ [Co(C₂H₂N₃)(C₂H₃N₃)(H₂O)₄]⁺ + H⁺.", "ωB97M-V": 4.9, "PBE0-D3(BJ)": 7.2, "r²SCAN-D4": 5.8, "LC-ωPBE-D3(BJ)": 8.4}], "agreement": {"margin": 0.5, "all methods": {"on_each_member's_sign": {"agree": 2, "disagree": 0}, "on_each_pair's_order": {"agree": 1, "disagree": 0}}, "PBE0-D3(BJ) against ωB97M-V": {"on_each_member's_sign": {"agree": 2, "disagree": 0}, "on_each_pair's_order": {"agree": 1, "disagree": 0}, "mean_difference": 2.25, "mean_absolute_difference_as_percent_of_the_mean_size": 41.3, "mean_absolute_difference_in_changes_between_members_as_percent_of_their_mean_size": 9.1}, "r²SCAN-D4 against ωB97M-V": {"on_each_member's_sign": {"agree": 2, "disagree": 0}, "on_each_pair's_order": {"agree": 1, "disagree": 0}, "mean_difference": 0.9, "mean_absolute_difference_as_percent_of_the_mean_size": 16.5, "mean_absolute_difference_in_changes_between_members_as_percent_of_their_mean_size": 0.0}, "LC-ωPBE-D3(BJ) against ωB97M-V": {"on_each_member's_sign": {"agree": 2, "disagree": 0}, "on_each_pair's_order": {"agree": 1, "disagree": 0}, "mean_difference": 3.45, "mean_absolute_difference_as_percent_of_the_mean_size": 63.3, "mean_absolute_difference_in_changes_between_members_as_percent_of_their_mean_size": 9.1}}}]}